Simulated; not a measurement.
{"step": "SiCl2OH* → SiClOH* + Cl*", "face": "Mo₅Si₃(110)", "about": "Part of a network of reactions for the thermal atomic layer deposition of Mo5Si3 on itself. The slab was cut from the crystal at rev-vdW-DF2's lattice (a = 9.661, c = 4.905 Å), and is 6.8 Å thick, with its lowest 39% of atoms held and Si outermost. In rev-vdW-DF2 it had the lowest surface energy of 18 endings of 3 low-index faces that aren't polar, each in its smallest cell, at chemical potentials midway between those of the film's equilibria with its two neighbouring solids. In rev-vdW-DF2's tests of this slab with Cl, CO and an adatom, a finer k-mesh than the energies' moved an energy of adsorption by up to 0.01 eV (0.7%), a wider cell (where the site was the same) by 0.010 eV (0.5%), and more held layers by 0.11 eV (5.8%), where the percentages are of those energies' mean size.", "method": "Plane-wave PAW DFT in our DFT code. rev-vdW-DF2 made the structures and vibrations, from starts that learned potentials proposed, and r²SCAN+rVV10, optB88-vdW and RPBE are single points on those structures. optB88-vdW is close kin to rev-vdW-DF2, so their agreement shows little, and RPBE has no dispersion, so it binds large fragments too weakly. A star marks what is adsorbed. Each fragment is alone in its cell on a clean face, where a film that grows is crowded and rough. Energies are electronic, with no zero-point energy unless they say so. The slab is Mo30Si24, with its lowest 21 atoms held, in a cell of 1.01 nm² by 22.5 Å, with a dipole correction. Its k-mesh is 2×2 shifted for structures and 3×3 for energies, which are extrapolated from a Gaussian smearing of 0.2 eV. Each energy had a search for lower electronic states. rev-vdW-DF2's also tested for a magnet, and the other methods have spin only where it found one. Wavenumbers are with the slab held still, so by the reduced mass the stretch of a bond to one of its atoms is too low, by up to about half where that atom is much the lighter. Reactants and products are each at their lowest found, and apart, from runs that aren't among those timed here. Atoms count as bonded within 1.22 times the sum of their covalent radii plus 0.1 Å, and hollows of different stacking aren't told apart.", "search": "The learned potential PET-MAD began 18 scans and 40 guesses with the bonds half made, and refined the lowest, which it also tried at 24 other places. Another learned potential climbed from 32 copies of the lowest tops. DFT tried 3 of the lowest paths, and a lower one may exist. Moves between sites and conformers are taken to be faster than the step. One calculator jumped between all these structures, which is the likely cause of any warning on its trajectory's energy.", "known_errors": ["Against 15 barriers of small molecules on Ru, Rh, Ir and NiAl, derived from measurements (three are those of functionals that match molecular beams, one of them RPBE), the mean absolute error was 0.41 eV (46% of the mean size) in rev-vdW-DF2, 0.50 (55%) in r²SCAN+rVV10, 0.35 (39%) in optB88-vdW and 0.16 (18%) in RPBE. On average rev-vdW-DF2 put the 7 from the gas 0.56 eV (77%) too low, the 5 splittings on the surface 0.29 eV (31%) too low and the 3 recombinations 0.28 eV (22%) too high. In rev-vdW-DF2, 29 differences between them of over 0.2 eV (0.87 on average) were 58% off, and 86% had the right sign. So rev-vdW-DF2 missed our pass mark (0.2 eV and 25%, with differences under 50% off and 85% right in sign). RPBE met it. Trends between faces are barely tested. No measured case had a halogen, a precursor or a large ligand, or was on Mo or a silicide.", "A random 162 steps were searched again on PET-MAD alone, about three times as hard and from another seed. In rev-vdW-DF2 its top was over 0.1 eV lower (about 14% of a typical barrier) in 24, and that much higher in 11. Only 10 of the lower ones were converged saddles that lead to the products, and those were at most 0.5 eV lower.", "As a test of the program alone, VASP made r²SCAN+rVV10 single points on the same structures for 1099 steps of smaller fragments without spin. Its barriers differed from our DFT code's by a mean 0.004 eV (0.6% of their mean size), and by at most 0.03."], "outcome": "The top is a saddle that was converged on DFT's forces, with a negative curvature along its mode. DFT relaxations from its two sides gave the structures before and after it. Those could stop at 0.05 eV/Å, so either may be a shelf and no true minimum.", "top_above_the_reactants_eV": {"rev-vdW-DF2": 0.51, "r²SCAN+rVV10": 0.58, "optB88-vdW": 0.53, "RPBE": 0.36, "range": "0.22 eV, 44% of their mean size (0.07 eV without RPBE)"}, "reaction_energy_eV": {"rev-vdW-DF2": -0.48, "r²SCAN+rVV10": -0.46, "optB88-vdW": -0.46, "RPBE": -0.49, "range": "0.03 eV, 6% of their mean size (0.02 eV without RPBE)", "signs": "agree"}, "rates": {"about": "By transition-state theory, at kT/h over the highest in free energy of the top and the two sides, with no tunnelling, diffusion or count of equivalent paths. Where two fragments meet, a constant is per site, and is to be multiplied by both coverages. The adsorbate's atoms vibrate harmonically on a rigid slab, with imaginary modes and those under 50 cm⁻¹ raised to that, which understates the entropy of what is loosely bound.", "°C": [200, 300, 400], "forward": {"rev-vdW-DF2_zero_point_change_to_the_top_eV": -0.02, "rev-vdW-DF2_prefactor_over_the_top_at_300_°C_per_s": "8.9e+12", "log10_rate_constant_per_s": {"rev-vdW-DF2": [7.7, 8.7, 9.4], "r²SCAN+rVV10": [7.0, 8.1, 8.8], "optB88-vdW": [7.5, 8.5, 9.2], "RPBE": [9.3, 10.0, 10.5], "range": [2.3, 1.9, 1.7], "range_without_RPBE": [0.7, 0.6, 0.6]}}, "backward": {"rev-vdW-DF2_zero_point_change_to_the_top_eV": 0.0, "rev-vdW-DF2_prefactor_over_the_top_at_300_°C_per_s": "3.2e+12", "log10_rate_constant_per_s": {"rev-vdW-DF2": [2.0, 3.9, 5.2], "r²SCAN+rVV10": [1.5, 3.4, 4.8], "optB88-vdW": [1.9, 3.8, 5.1], "RPBE": [3.5, 5.1, 6.2], "range": [2.0, 1.7, 1.4], "range_without_RPBE": [0.5, 0.5, 0.4]}}}, "in_rev-vdW-DF2": {"apart": {"SiCl2OH*": "O to 1 Mo; Si to 2 Mo", "Cl*": "Cl to 2 Mo", "SiClOH*": "Si to 2 Mo"}, "along_the_path": {"before": {"eV_against_the_top_on_the_structures_mesh": -0.5, "parting_Si3–Cl5_Å": 2.09, "bonded": "O to 1 Mo; Si to 2 Mo"}, "top": {"eV_against_the_top_on_the_structures_mesh": 0.0, "parting_Si3–Cl5_Å": 2.34, "bonded": "Si to 1 Mo; Cl to 1 Si"}, "after": {"eV_against_the_top_on_the_structures_mesh": -0.42, "parting_Si3–Cl5_Å": 3.96, "bonded": "Si to 2 Mo; Cl to 1 Si"}}, "at_the_top": {"bonds_to_the_slab_Å": {"Si3–Mo(s)": [2.47], "Cl5–Si(s)": [2.48]}, "own_bonds_Å": {"O1–H2": 0.97, "O1–Si3": 1.66, "Si3–Cl4": 2.1, "Si3–Cl5": 2.34}, "bader_charge_e": -0.44, "bader_charges_e": {"O1": -1.38, "H2": 0.57, "Si3": 1.79, "Cl4": -0.75, "Cl5": -0.67}, "work_function_eV": {"clean": 4.92, "with_it": 4.84}, "d_band_centre_of_the_bonded_atoms_when_clean_eV": -0.32, "largest_move_of_a_slab_atom_Å": 0.13, "wavenumbers_cm-1": "38i 35 50 86 106 162 174 204 261 311 347 483 794 872 3681", "structure_Å": "O1 0.00 0.00 2.14; H2 0.09 0.14 3.10; Si3 -1.53 -0.13 1.53; Cl4 -2.73 1.06 2.78; Cl5 -2.12 -2.21 2.43; Mo(s) -1.98 -0.33 -0.89; Si(s) -2.45 -2.70 0.02"}}, "run_times": ["a search for a fragment's poses with the learned potential PET-MAD (59 atoms): 333 s on 16 vCPUs (Intel Xeon).", "a search for a step's saddles with the learned potential PET-MAD (59 atoms): 429 s on 16 vCPUs (Intel Xeon).", "rev-vdW-DF2 search for a saddle and its ends in our DFT code, with the learned potential PET-MAD choosing the steps (59 atoms): 696 s on 16 vCPUs (Intel Xeon).", "rev-vdW-DF2 relaxation of a slab in our DFT code (54 atoms): 20 s on 16 vCPUs (AMD EPYC).", "rev-vdW-DF2 single point on a slab in our DFT code, with a search for lower electronic states, 3 runs (54 to 59 atoms): 14 to 182 s each on 16 vCPUs (AMD EPYC, Intel Xeon).", "r²SCAN+rVV10 single point on a slab in our DFT code, with a search for lower electronic states, 2 runs (54 to 59 atoms): 71 to 105 s each on 16 vCPUs (AMD EPYC, Intel Xeon).", "optB88-vdW single point on a slab in our DFT code, with a search for lower electronic states, 2 runs (54 to 59 atoms): 19 to 47 s each on 16 vCPUs (AMD EPYC, Intel Xeon).", "RPBE single point on a slab in our DFT code, with a search for lower electronic states, 2 runs (54 to 59 atoms): 16 to 20 s each on 16 vCPUs (AMD EPYC).", "searches for saddles and their ends with a learned potential, and not DFT (59 atoms): 23 s on one shared H100.", "rev-vdW-DF2 force constants of an adsorbate by finite differences in our DFT code (59 atoms): 472 s on 16 vCPUs (Intel Xeon)."]}